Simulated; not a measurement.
{"formula": "NpTa3O10", "space_group": "Fddd", "property": "magnetic ground state among collinear orders", "method": {"name": "r²SCAN+U (U = 1 eV on Np)", "program": "dft", "known_error": "Our tests don't give its error for the magnetic order of a compound of Np or Pu, and it can choose the wrong order, or give one to a crystal that really has none."}, "notes": ["The moments are spins alone, and a site's is that within a sphere whose radius is about 0.4 of its atom's shortest bond.", "A label such as O2 counts that element's sites, in the structure's order.", "The values with spin–orbit coupling rest on a further run, with no atom moved and the spins started along c. All the others leave it out. A small change in an actinide's spin doesn't show that the coupling matters little.", "The moments on neptunium are the spins alone, without the orbital moment, which opposes the spin and is usually as large or larger. The real moments on neptunium, and their order, may be quite different, or they may vanish.", "With spin–orbit coupling a gap in r²SCAN+U is usually too narrow, so it needn't be nearer the real one than the gap without."], "caution": "Some of these results are doubtful; see the notes after them.", "values": {"magnetic_order": "ferromagnetic", "kind_of_order_is_decided_in_this_method": false, "net_moment_μB_per_formula_unit": 2.0, "magnetisation_T": 0.12, "site_moments_μB": {"Np": 1.62, "O2": -0.09}, "with_spin_orbit": {"sizes_of_spin_moments_μB": {"Np": 1.55}, "net_spin_moment_μB_per_formula_unit": 1.93}, "without_it_on_the_same_k_points": {"sizes_of_spin_moments_μB": {"Np": 1.62}, "net_spin_moment_μB_per_formula_unit": 2.0}, "list_of_orders": [{"order": "spins opposed in half of the Np–Np pairs at 5.44 Å and none at 7.44 Å", "energy_meV_per_magnetic_atom": -0.3}, {"order": "spins opposed in 1/4 of the Np–Np pairs at 5.44 Å and 2/3 at 7.44 Å", "energy_meV_per_magnetic_atom": -0.1}, {"order": "spins opposed in half of the Np–Np pairs at 5.44 Å and 2/3 at 7.44 Å", "energy_meV_per_magnetic_atom": 0.0}, {"order": "spins opposed in 3/4 of the Np–Np pairs at 5.44 Å and 2/3 at 7.44 Å", "energy_meV_per_magnetic_atom": 0.0}, {"order": "parallel spins", "energy_meV_per_magnetic_atom": 0}, {"order": "spins opposed in all of the Np–Np pairs at 5.44 Å and none at 7.44 Å", "energy_meV_per_magnetic_atom": 0.1}]}, "structure": {"origin_choice": 2, "cell": {"a": 7.445, "b": 12.871, "c": 15.885}, "sites": [["Np", "8a", 0.125, 0.125, 0.125], ["Ta", "8b", 0.125, 0.125, 0.625], ["Ta", "16g", 0.125, 0.125, 0.3857], ["O", "16f", 0.125, 0.3294, 0.125], ["O", "16g", 0.125, 0.125, 0.0087], ["O", "16g", 0.125, 0.125, 0.5013], ["O", "32h", 0.071, 0.2728, 0.8782]], "relaxed_in": "r²SCAN+U (U = 1 eV on Np)", "starting_structure": "a guess, made by putting other elements into another crystal's structure, and relaxing or resizing it with learned potentials"}, "ground_state": {"method": "r²SCAN+U", "program": "dft", "energy_above_hull_meV_per_atom": 0}, "notes_on_the_results": {"notes": ["By their coarse meshes of k-points, the list's energies can be several meV off.", "The lowest orders that were compared lie within 1 meV per magnetic atom of each other, so in this method the crystal would order only below about 10 K, if at all, unless other pairs of spins couple more strongly.", "The magnetic order is undecided, since the lowest states are too close to rank with confidence. One of them has opposed spins and no net moment, and the values are for another.", "This is the lowest state found from seven collinear starts. The list's distances and energies, per Np, are from rougher runs with fewer k-points, on the structure relaxed from parallel spins. With the full k-points, and relaxed only where that promised a gain, the best other state lies 0.1 meV per Np higher. The list leaves out the state without moments, which lies at +1483.", "An order of the f orbitals shifts atoms by up to 0.03 Å, which is averaged out in the structure that is given.", "The electrons with a U may settle in several states, and this is the lowest that a search found in this cell. The orbitals with a U have less symmetry than the starting structure, and the atoms were free to follow. A run that starts from free atoms' orbitals, with high parallel spins, ends instead in another insulating state. That lies 2 meV per atom above the lowest state that a search of the orbitals finds, with both on a starting guess that a learned potential had relaxed and DFT hadn't."]}}